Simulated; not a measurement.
{"formula": "V4Rh4Ir5", "space_group": "I4/m", "property": "plasma frequency and Fermi velocity", "method": {"name": "r²SCAN", "program": "The DFT code and BoltzTraP2 26.3.1", "known_error": "In our tests on 28 metals, its plasma frequencies missed the measured ones by 13% in the median and were mostly too high, most of all in the magnets Fe and FeSn, at 1.7 and 2.6 times the measured."}, "notes": ["BoltzTraP2 interpolated the bands from 1311 irreducible k-points. The sums over the Fermi surface are at 300 K, without spin–orbit coupling. The plasma frequency is Drude's, unscreened. All electrons are taken to have one mean free path λ, which isn't calculated. Correlations that make electrons heavier are left out."], "values": {"plasma_frequency_eV": 3.4, "rms_fermi_velocity_1e5_m_per_s": 2.73, "resistivity_times_mean_free_path_1e-16_ohm_m2": 12.8, "lowest_plasma_frequency_eV": 3.14, "highest_plasma_frequency_eV": 3.86, "resistivity_times_mean_free_path_along_best_axis_1e-16_ohm_m2": 9.75, "resistivity_times_mean_free_path_along_worst_axis_1e-16_ohm_m2": 15.3}, "structure": {"cell": {"a": 9.666, "c": 3.82}, "sites": [["V", "8h", 0.1372, 0.2348, 0], ["Rh", "8h", 0.0887, 0.6186, 0], ["Ir", "2a", 0, 0, 0], ["Ir", "8h", 0.3076, 0.4499, 0]], "relaxed_in": "r²SCAN", "starting_structure": "a calculated one from the Alexandria database"}, "ground_state": {"method": "r²SCAN", "program": "dft", "energy_above_hull_meV_per_atom": 64, "magnetic_order": "none"}, "notes_on_the_results": {"notes": ["The plasma frequency is 3.14 eV in the ab plane and 3.86 along c, with a root mean square of 3.40. On their own k-mesh, these sums have 0.81 states per eV and atom at the Fermi level.", "The resistivity times λ is 15.3 × 10⁻¹⁶ Ω m² in the ab plane and 9.75 along c, with a harmonic mean of 12.8."]}, "run_times": {"this_property": ["r²SCAN single point with band energies, 8 runs (13 atoms, 320 k-points): from 18 s (bands at 96 k-points) to 49 s (bands at 655 k-points) on 16 vCPUs (Intel Xeon), summing to 4.7 min.", "BoltzTraP2, band interpolation and Boltzmann transport, 4 runs (13 atoms): from 3 s (10 bands, 96 irreducible k-points) to 11 s (11 bands, 1,311 irreducible k-points) on 4 vCPUs (AMD EPYC), summing to 22 s.", "Together these used 77 vCPU-minutes."]}}